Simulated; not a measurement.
{"title": "Selective deposition: Mo(PhEt)₂ [bis(ethylbenzene)molybdenum] on a layer of the inhibitor SiMe₃(NMe₂) [(dimethylamino)trimethylsilane] on amorphous Al₂O₃ with 7.2 OH per nm²", "layer": {"each_molecule_binds_by": "SiMe₃(NMe₂) + H* → SiC₃H₉* + C₂H₇N", "molecules_in_the_full_cell": 3, "molecules_per_nm2": 2.7, "note": "The layer is taken as given here, whether or not it would form and last at a process's temperature."}, "notation": "A star marks what is bound to the surface, and an inhibitor's group is written as its formula in square brackets.", "series": [{"series": "Selective deposition: Mo(PhEt)₂ [bis(ethylbenzene)molybdenum] on a layer of SiMe₃(NMe₂) [(dimethylamino)trimethylsilane] on each surface", "what_changes": "the surface"}, {"series": "Selective deposition: each precursor on a layer of SiMe₃(NMe₂) [(dimethylamino)trimethylsilane] on amorphous Al₂O₃ with 7.2 OH per nm²", "what_changes": "the precursor"}, {"series": "Selective deposition: Mo(PhEt)₂ [bis(ethylbenzene)molybdenum] on a layer of each inhibitor on amorphous Al₂O₃ with 7.2 OH per nm²", "what_changes": "the inhibitor"}], "method": {"slab": "The slab was cut from a glass that the learned potential PET-MAD-S 1.6 quenched from the melt, and that r²SCAN+rVV10 relaxed to zero stress. Its lower part is held, and carries three split water molecules. That potential placed the water, and annealed the slab, and r²SCAN+rVV10 then chose among several forms. Learned potentials proposed the layer's packing. For this record DFT relaxed all but the 52 held atoms of the slab's 147 (Al₃₆Si₃C₉H₃₈O₆₁), in a periodic cell of 10.36 by 10.70 Å at 90° (1.11 nm²) that is 32.5 Å high. Those atoms and that height are the full layer's.", "dft": "Plane-wave PAW DFT, with a cutoff of 540 eV (around which the plane waves fade out), the Γ point alone, Gaussian smearing of 0.01 eV and a dipole correction. Each gas is one molecule in a box, at the same cutoff. Structures were converged on r²SCAN+rVV10's own forces, to 0.05 eV/Å, or at worst 0.1, unless a doubt says otherwise, by our optimiser, in which a learned potential only chooses the next point. Each energy is then a single point with a search for lower electronic states, magnetic ones included. The values in HSE06-D3(BJ), optB88-vdW and rev-vdW-DF2 are such single points on r²SCAN+rVV10's structures, and not those methods' own minima or saddles.", "search": "The structures were proposed by the potential PET-MAD (PET-MAD-S 1.6, learned from r²SCAN without spin), with D3(BJ) added. For binding, the whole precursor was dropped on the layer from up to 30 starts, and the lowest were briefly annealed with the layer. A reaction's own start counts as bound too, unless the potential's way in to it has a hump that would hinder it. A lower start behind such a hump is noted, or listed as a reaction if it binds by over 1.8 eV. Each search's energies count from the lowest, in DFT, of a few forms of the layer alone, among them any lower one that it had itself made. These reactions were searched, unless a note says otherwise: the sort that is fastest on the clean face and up to two others, at the roomiest places that the layer leaves, and the likeliest of a few sorts of attack on the inhibitor. For each, the precursor was lowered into the layer from up to 30 starts, held with its bonds half made, and annealed. The lowest structures were climbed to saddles, or scanned along those bonds. Where the top was low, the precursor was also drawn back out by stages, to look for a higher point on its way in. DFT then converged the best path's top and its products, but didn't follow the path between them. A saddle has a negative curvature in DFT along the reacting bonds, and may have soft unstable motions besides. Where none was reached, the top is a structure that springs held, without the springs' energy, which can lie above or below the true saddle. Where the way in has a top too, the values are for the one whose free energy at 500 K is estimated to be higher, and each rate takes whichever is higher by its own method and temperature. One search or more was repeated with springs that keep the face's reacting atoms or the attacked inhibitor in place, as its first path had strayed. That can also bar a real path, such as one that pulls an atom out of the face. A second learned potential also annealed some of the best structures, and its structure is used where DFT found that clearly lower. A lower pose or path, or another reaction altogether, may exist.", "states": "All of these are r²SCAN+rVV10's, unless a key names another method. An atom's number is its place in the cell, and a bonded neighbour is any atom within about 1.3 times the sum of the covalent radii, which at a saddle can be a mere contact. Energies count from the surface before the step, with any arriving gas far away. A slab's gap and edges are those of the whole thin slab at its k-points, surface states and underside included, so they aren't the material's own. The dipole is the whole cell's, and is positive where its positive end is on top. The room above a site is the mean distance to the inhibitors' nearest heavy atom from points 1.5, 3 and 4.5 Å above it, each counted up to 6 Å. Positions are those of the precursor and the atoms that hold it, with the vacuum along +z.", "rates": "Rates are by transition-state theory, from each named method's energies on r²SCAN+rVV10's structures, with a value for each temperature. The spread is the range of the methods' logarithms. rev-vdW-DF2 and optB88-vdW are close kin, so their agreement shows little. Gases are ideal, with their translation, rigid rotation, symmetry number and spin. Estimated vibrations come from a rule of ours, which turns a gas's rigid motions into soft vibrations and is fitted to calculated ones, so their prefactors are only typical ones. On 919 calculated states, most of them outside that fit, it misses the free energy's thermal part by 12% on average (about 13-fold in a rate at 280 °C), and by far more with bulky ligands, so it's shifted to match a like calculated state where there is one. For a bulky precursor that is bonded or reacting on an insulator's layer, that shift instead comes from fits of ours to how tightly its structure is held, made on about 4,000 calculated states. With each face left out in turn, they miss those states' thermal part by 5% on average (about threefold in a rate at 250 °C). They're less sure in the most crowded states, and at a top that is no saddle. Every site is taken to cover 0.2 nm², to match the calculated one, to ignore its neighbours and to trap each molecule that strikes it while it's empty. Desorption follows from that by detailed balance. “At once” marks a constant over kT/h, about 10¹³ s⁻¹, where this theory fails and no spread is given. A reaction's rate is how fast an unreacted site is converted for good, if that were its only reaction. A product can fall back until its by-product leaves, or until a further step uses it up, which is assumed to take a second. Only the time that a site spends unreacted is counted, so a rate can exceed that step's. The rate includes the wait for a molecule, so it can't exceed the collisions, and methods that all reach that limit may still differ on the barrier. Tunnelling, other conformers and a weakly bound molecule's free gliding are left out, so the spread isn't the whole error. These are single steps on an ideal face, and not rates of growth."}, "known_errors": ["This method's transition states missed our check against measurements: r²SCAN+rVV10 put 18 of 19, mostly of small molecules on silicon and metals, lower against the gas than experiments do, and was off by 0.38 eV on average (76% of their mean size, or 3.7 decades in a rate at 250 °C), and rev-vdW-DF2 by 0.30 eV (59%). A second check judged r²SCAN+rVV10's mean errors by pass marks that we fixed beforehand. Its measurements are mostly of small molecules, and its desorptions mostly of weakly bound ones, near 200 K. The 55 free-energy barriers to desorption from metals were 22% off, mostly too high, which passes, but is no better than guessing one value for all (rev-vdW-DF2 was 30% off, mostly too low, and misses). Without Au and Ag r²SCAN+rVV10's error is 32%, which would miss. The 31 on bare oxides and graphite were 18% off, which passes (rev-vdW-DF2 was 29% off, and misses). The 20 prefactors of desorption were 1.5 decades off, mostly too high, which only just passes, but is no better than guessing one value for all. The 16 free-energy barriers to a first reaction on metals were 26% off, mostly too low, which misses (rev-vdW-DF2 was 26% off, mostly too low, and misses). The 14 free-energy barriers to a layer's decomposition on metals were 51% off, mostly too high, which misses, and is no better than guessing one value for all (rev-vdW-DF2 was 50% off, and misses). The worst was four times too high, in a perfect layer that left its fragments no free site, and 3 more layers gave no value. The 10 chances that a precursor reacts at a collision were 4.2 decades off, too high in 8, which misses, and is no better than guessing one value for all (rev-vdW-DF2 was 4.0 decades off, too high in 8, and misses). About half of those references are our estimates from the dose that saturates a face, whereas the calculation is for its best site. The 12 chances that H₂ or CH₄ reacts at a collision with a metal were 1.6 decades off, too high in 12, which passes (rev-vdW-DF2 was 1.0 decades off, too high in 10, and passes). The 43 full layers' densities were 27% off, which misses. On metals the outcome was right for 42 of 43 molecules that react on heating, and 18 of 27 that leave whole, which misses. Another 5 of its slowest cases hadn't ended. No rate was checked for a precursor of Mo, Ru or Hf, on a native oxide, or for any precursor on a layer.", "The layer is one packing in a small periodic cell, on an ideal slab, and a missing molecule repeats in every cell. A real layer has a range of gaps, and boundaries and dirt, and can spread aside to make room. A co-reactant can also change it, as by hydrolysing a silane's remaining ligands. So these numbers don't say whether a real film grows. No barrier in a layer has been checked against a measurement.", "Forty cases on layers were searched again, from another seed and with twice the effort. In r²SCAN+rVV10, 76 bound states moved by 0.06 eV on average (5% of the binding), and three were lower by 0.2 to 0.9 eV. 126 reactions' tops moved by 0.15 eV (13% of their mean distance from the gas's level): 12 were lower by 0.2 to 1.3 eV, and 14 higher by 0.2 to 1.0. So the fastest rate at 250 °C moved over a hundredfold on 17 of 75 faces. Both searches share their potentials and their rules for sites, and can miss the same path.", "Outside the rates, energies are electronic ones, extrapolated to no smearing, with no zero-point, thermal or entropy terms and no spin–orbit coupling. They hold for this slab and coverage, and the slab's size wasn't varied for this case.", "These are calculated steps on ideal slabs, and no forecast of whether or where a film grows, even where the methods agree. A rule that we built on such steps called 22 of 50 published cases of selective deposition rightly (44%), where always saying “no selectivity” gets 25.", "The Al₂O₃ slab isn't in its lowest form. The values here count from the slab as it was prepared, unless they say otherwise."], "doubts": ["This is one patch of 1.1 nm² of one glass, whose sites differ from each other and from other patches'."], "on_the_full_layer": {"the_layer_alone": {"room_above_the_roomiest_site_Å": 3.3, "gap_eV": {"r²SCAN+rVV10": 4.08, "HSE06-D3(BJ)": 4.98}, "band_edges_from_the_vacuum_eV": {"r²SCAN+rVV10": {"highest_filled": -6.45, "lowest_empty": -2.37}, "HSE06-D3(BJ)": {"highest_filled": -7.12, "lowest_empty": -2.15}}, "dipole_e_Å": -0.4}, "binding": {"doubts": ["Some of these results are doubtful; see the notes after them."], "value": {"quantity": "adsorption energy of the whole precursor, which is negative where it binds", "eV": {"r²SCAN+rVV10": -0.84, "HSE06-D3(BJ)": -0.92, "optB88-vdW": -1.16, "rev-vdW-DF2": -0.76}, "agreement": "The slab's 4 methods with dispersion agree on the sign, and span 0.40 eV, or 48% of r²SCAN+rVV10's value."}, "held_by": "no bond or hydrogen bond, going by distances", "shortest_distances_Å": {"its H to the face's H": 2.07}, "height_of_its_Mo_above_the_undisturbed_layer's_highest_heavy_atom_Å": 2.8, "bader_charge_of_the_bound_molecule_e": 0.0, "notes_on_the_results": {"doubts": ["The bound precursor comes within 2.8 Å of its periodic image, so its energy includes that contact."]}}, "reactions": [{"sort": "addition of the face's O–H to its PhEt ligand and its Mo", "equation": "O–H* + Mo(PhEt)₂ → O–Mo(PhEt)(PhEt·H)*", "outcome": "DFT converged a saddle, which in the learned potential leads from the whole precursor to the products. On the way in between the inhibitors, the potential found no hump that lay above both its own top of the reaction and a level 1.1 eV under the gas.", "values": [{"quantity": "energy of the saddle, from the layer and the gas apart", "eV": {"r²SCAN+rVV10": 3.49, "HSE06-D3(BJ)": 3.61, "optB88-vdW": 3.07, "rev-vdW-DF2": 3.53}, "agreement": "The slab's 4 methods with dispersion agree on the sign, and span 0.54 eV, or 15% of r²SCAN+rVV10's value."}, {"quantity": "barrier, from the bound precursor to the saddle", "eV": {"r²SCAN+rVV10": 4.33, "HSE06-D3(BJ)": 4.53, "optB88-vdW": 4.24, "rev-vdW-DF2": 4.3}, "agreement": "The slab's 4 methods with dispersion span 0.29 eV, or 7% of r²SCAN+rVV10's value."}, {"quantity": "that top less the same reaction's on the clean face, each from its own reactants apart, in its own cell and at its own best site, which needn't be the same one", "eV": {"r²SCAN+rVV10": 3.22, "HSE06-D3(BJ)": 3.25, "optB88-vdW": 3.04, "rev-vdW-DF2": 3.07}, "agreement": "The slab's 4 methods with dispersion agree on the sign, and span 0.21 eV, or 7% of r²SCAN+rVV10's value."}, {"quantity": "reaction energy with all the products on the surface, from the layer and the gas apart", "eV": {"r²SCAN+rVV10": 2.36, "HSE06-D3(BJ)": 2.53, "optB88-vdW": 1.94, "rev-vdW-DF2": 2.48}, "agreement": "The slab's 4 methods with dispersion agree on the sign, and span 0.59 eV, or 25% of r²SCAN+rVV10's value."}], "states": [{"state": "the reaction's top", "energy_eV": 3.49, "lengths_Å": {"H101–C155": 1.42, "Mo148–O100": 2.19, "O100–H101": 1.54, "Mo148–C155": 2.15}, "height_of_its_Mo_above_the_undisturbed_layer's_highest_heavy_atom_Å": -0.5, "other_changes_among_the_surface's_own_bonds": "O70–Al84 and O105–H106 formed, and O69–H106 and Al84–O100 parted", "bonded_neighbours_Å": {"O100": "Al75 1.74, Mo148 2.19", "H101": "Mo148 1.76", "Mo148": "H101 1.76, 8 C at 2.15 to 2.53, O100 2.19", "C155": "H165 1.09, C156 1.45, C154 1.46, Mo148 2.15"}, "bader_charges_e": {"O100": -1.44, "H101": 0.18, "Mo148": 1.29, "C155": -0.17}, "gap_eV": {"r²SCAN+rVV10": 1.4, "HSE06-D3(BJ)": 2.15}, "dipole_e_Å": -0.17}, {"state": "the products on the surface", "energy_eV": 2.36, "lengths_Å": {"H101–C155": 1.09, "Mo148–O100": 1.9, "O100–H101": 3.01, "Mo148–C155": 2.68}, "height_of_its_Mo_above_the_undisturbed_layer's_highest_heavy_atom_Å": -0.6, "other_changes_among_the_surface's_own_bonds": "O70–Al84 and O105–H106 formed, and O69–H106 and Al84–O100 parted", "bonded_neighbours_Å": {"O100": "Al75 1.77, Mo148 1.90", "H101": "C155 1.09", "Mo148": "O100 1.90, 8 C at 2.12 to 2.68", "C155": "H101 1.09, H165 1.10, C154 1.52, C156 1.52, Mo148 2.68"}, "bader_charges_e": {"O100": -1.36, "H101": 0.01, "Mo148": 1.49, "C155": 0.07}, "gap_eV": {"r²SCAN+rVV10": 1.14, "HSE06-D3(BJ)": 1.94}, "dipole_e_Å": -0.27}], "positions_Å": {"the reaction's top": "Al75 9.66 2.69 15.98; O100 9.03 2.44 17.58; H101 7.66 3.15 17.63; Mo148 7.94 3.10 19.37; C149 6.06 6.79 21.65; C150 7.25 6.09 20.98; C151 6.83 4.88 20.19; C152 6.33 3.74 20.87; C153 5.90 2.60 20.17; C154 5.93 2.56 18.75; C155 6.40 3.72 18.00; C156 6.84 4.87 18.76; H157 6.38 7.68 22.19; H158 5.32 7.09 20.91; H159 5.56 6.12 22.35; H160 7.96 5.78 21.75; H161 7.77 6.79 20.33; H162 6.42 3.71 21.95; H163 5.62 1.70 20.71; H164 5.63 1.68 18.21; H165 6.15 3.81 16.94; H166 7.29 5.70 18.24; C167 10.72 6.01 23.07; C168 9.78 4.97 23.67; C169 9.46 3.79 22.78; C170 8.57 2.81 23.26; C171 8.23 1.72 22.48; C172 8.77 1.57 21.19; C173 9.74 2.49 20.73; C174 10.03 3.62 21.53; H175 10.87 6.84 23.76; H176 11.70 5.59 22.85; H177 10.32 6.42 22.14; H178 8.84 5.46 23.96; H179 10.21 4.60 24.60; H180 8.15 2.91 24.26; H181 7.54 0.97 22.86; H182 8.64 0.63 20.68; H183 10.42 2.20 19.94; H184 10.76 4.33 21.18"}}], "not_searched": ["No attack on the inhibitor was searched, since none of the usual sorts suits it and this precursor.", "The clean face's reaction Mo(PhEt)₂ → Mo(PhEt)* + PhEt wasn't searched here."], "rates": {"celsius": [150, 250, 350], "gas_pressure_Pa": 10, "log10_collisions_with_a_site_per_second": [4.2, 4.1, 4.1], "the_whole_molecule": {"vibrations": "estimated", "entropy_of_adsorption_J_per_mol_K_at_250_C_and_1_bar": -202, "desorption": {"log10_prefactor_per_second_at_250_C": 18.4, "arrhenius_activation_energy_eV_at_250_C": {"r²SCAN+rVV10": 0.72, "rev-vdW-DF2": 0.65, "optB88-vdW": 1.05, "HSE06-D3(BJ)": 0.8}, "log10_rate_constant_per_second": {"r²SCAN+rVV10": [9.8, 11.5, 12.6], "rev-vdW-DF2": [10.7, 12.2, "at once"], "optB88-vdW": [5.9, 8.3, 9.9], "HSE06-D3(BJ)": [8.8, 10.7, 11.9], "spread": [4.8, 3.9, null]}}, "log10_share_of_sites_taken_if_it_did_not_react": {"r²SCAN+rVV10": [-5.6, -7.4, -8.5], "rev-vdW-DF2": [-6.5, -8.1, -9.1], "optB88-vdW": [-1.8, -4.2, -5.9], "HSE06-D3(BJ)": [-4.7, -6.6, -7.8], "spread": [4.7, 3.9, 3.2]}}, "reactions": [{"equation": "O–H* + Mo(PhEt)₂ → O–Mo(PhEt)(PhEt·H)*", "note": "By r²SCAN+rVV10 at 150 °C its product mostly falls back, so its rate rests on the assumed further step, and would be higher if that is quicker.", "vibrations": "estimated", "over_its_transition_state_from_the_bound_molecule": {"log10_prefactor_per_second_at_250_C": 12.5, "arrhenius_activation_energy_eV_at_250_C": {"r²SCAN+rVV10": 4.23, "rev-vdW-DF2": 4.2, "optB88-vdW": 4.14, "HSE06-D3(BJ)": 4.43}, "log10_rate_constant_per_second": {"r²SCAN+rVV10": [-37.9, -28.2, -21.7], "rev-vdW-DF2": [-37.4, -27.9, -21.4], "optB88-vdW": [-36.7, -27.3, -20.9], "HSE06-D3(BJ)": [-40.2, -30.1, -23.3], "spread": [3.5, 2.8, 2.4]}}, "log10_reverse_rate_constant_per_second": {"r²SCAN+rVV10": [1.1, 3.4, 4.9], "rev-vdW-DF2": [2.1, 4.2, 5.6], "optB88-vdW": [1.1, 3.4, 4.9], "HSE06-D3(BJ)": [1.8, 3.9, 5.4], "spread": [1.0, 0.8, 0.7]}, "log10_rate_of_first_reaching_its_product_per_site_per_second": {"r²SCAN+rVV10": [-43.5, -35.6, -30.2], "rev-vdW-DF2": [-44.0, -36.0, -30.5], "optB88-vdW": [-38.5, -31.5, -26.8], "HSE06-D3(BJ)": [-44.9, -36.7, -31.1], "spread": [6.4, 5.2, 4.3]}, "log10_rate_per_site_per_second": {"r²SCAN+rVV10": [-44.6, -39.0, -35.1], "rev-vdW-DF2": [-46.0, -40.1, -36.1], "optB88-vdW": [-39.6, -34.9, -31.7], "HSE06-D3(BJ)": [-46.7, -40.7, -36.5], "spread": [7.1, 5.8, 4.8]}}]}}, "on_the_layer_with_one_molecule_missing": {"the_layer_alone": {"room_above_the_roomiest_site_Å": 4.3, "gap_eV": {"r²SCAN+rVV10": 4.16, "HSE06-D3(BJ)": 5.06}, "band_edges_from_the_vacuum_eV": {"r²SCAN+rVV10": {"highest_filled": -6.48, "lowest_empty": -2.32}, "HSE06-D3(BJ)": {"highest_filled": -7.15, "lowest_empty": -2.1}}, "dipole_e_Å": -0.36}, "binding": {"doubts": ["Some of these results are doubtful; see the notes after them."], "value": {"quantity": "adsorption energy of the whole precursor, which is negative where it binds", "eV": {"r²SCAN+rVV10": -0.95, "HSE06-D3(BJ)": -1.06, "optB88-vdW": -1.29, "rev-vdW-DF2": -0.83}, "agreement": "The slab's 4 methods with dispersion agree on the sign, and span 0.46 eV, or 48% of r²SCAN+rVV10's value."}, "held_by": "no bond or hydrogen bond, going by distances", "shortest_distances_Å": {"its H to the face's O": 2.37}, "height_of_its_Mo_above_the_undisturbed_layer's_highest_heavy_atom_Å": 1.5, "bader_charge_of_the_bound_molecule_e": 0.0, "notes_on_the_results": {"doubts": ["The bound precursor comes within 2.6 Å of its periodic image, so its energy includes that contact."]}}, "reactions": [{"sort": "addition of the face's O–H to its PhEt ligand and its Mo", "equation": "O–H* + Mo(PhEt)₂ → O–Mo(PhEt)(PhEt·H)*", "outcome": "DFT converged a saddle, which in the learned potential leads from the whole precursor to the products. On the way in between the inhibitors, the potential found no hump that lay above both its own top of the reaction and a level 1.1 eV under the gas.", "values": [{"quantity": "energy of the saddle, from the layer and the gas apart", "eV": {"r²SCAN+rVV10": 0.77, "HSE06-D3(BJ)": 0.93, "optB88-vdW": 0.36, "rev-vdW-DF2": 0.89}, "agreement": "The slab's 4 methods with dispersion agree on the sign, and span 0.57 eV, or 74% of r²SCAN+rVV10's value."}, {"quantity": "barrier, from the bound precursor to the saddle", "eV": {"r²SCAN+rVV10": 1.72, "HSE06-D3(BJ)": 1.98, "optB88-vdW": 1.65, "rev-vdW-DF2": 1.72}, "agreement": "The slab's 4 methods with dispersion span 0.33 eV, or 19% of r²SCAN+rVV10's value."}, {"quantity": "that top less the same reaction's on the clean face, each from its own reactants apart, in its own cell and at its own best site, which needn't be the same one", "eV": {"r²SCAN+rVV10": 0.5, "HSE06-D3(BJ)": 0.57, "optB88-vdW": 0.33, "rev-vdW-DF2": 0.43}, "agreement": "The slab's 4 methods with dispersion agree on the sign, and span 0.24 eV, or 48% of r²SCAN+rVV10's value."}, {"quantity": "reaction energy with all the products on the surface, from the layer and the gas apart", "eV": {"r²SCAN+rVV10": 0.16, "HSE06-D3(BJ)": 0.28, "optB88-vdW": -0.28, "rev-vdW-DF2": 0.31}, "agreement": "The slab's 4 methods with dispersion disagree on the sign, and span 0.59 eV, or 369% of r²SCAN+rVV10's value."}], "states": [{"state": "the reaction's top", "energy_eV": 0.77, "lengths_Å": {"H108–C143": 1.33, "Mo136–O107": 2.09, "O107–H108": 1.28, "Mo136–C143": 3.06}, "height_of_its_Mo_above_the_undisturbed_layer's_highest_heavy_atom_Å": -1.8, "bonded_neighbours_Å": {"O107": "Al73 1.80, Mo136 2.09", "H108": "C143 1.33", "Mo136": "O107 2.09, 10 C at 2.22 to 2.70", "C143": "H153 1.09, H108 1.33, C144 1.43, C142 1.47"}, "bader_charges_e": {"O107": -1.36, "H108": 0.37, "Mo136": 1.27, "C143": -0.12}, "gap_eV": {"r²SCAN+rVV10": 1.65, "HSE06-D3(BJ)": 2.27}, "dipole_e_Å": -0.23}, {"state": "the products on the surface", "energy_eV": 0.16, "lengths_Å": {"H108–C143": 1.1, "Mo136–O107": 1.98, "O107–H108": 2.4, "Mo136–C143": 3.1}, "height_of_its_Mo_above_the_undisturbed_layer's_highest_heavy_atom_Å": -1.7, "bonded_neighbours_Å": {"O107": "Al73 1.76, Mo136 1.98", "H108": "C143 1.10", "Mo136": "O107 1.98, 9 C at 2.19 to 2.35", "C143": "H108 1.10, H153 1.11, C144 1.49, C142 1.50"}, "bader_charges_e": {"O107": -1.4, "H108": 0.04, "Mo136": 1.46, "C143": 0.05}, "gap_eV": {"r²SCAN+rVV10": 1.81, "HSE06-D3(BJ)": 2.47}, "dipole_e_Å": -0.13}], "positions_Å": {"the reaction's top": "Al73 2.84 8.39 14.94; O107 2.90 8.59 16.73; H108 3.64 7.64 17.16; Mo136 3.42 10.08 18.10; C137 3.95 7.75 22.49; C138 3.09 8.16 21.29; C139 3.91 8.27 20.03; C140 4.70 9.45 19.84; C141 5.54 9.54 18.70; C142 5.39 8.58 17.71; C143 4.69 7.30 17.91; C144 4.03 7.19 19.18; H145 3.35 7.70 23.41; H146 4.40 6.77 22.32; H147 4.75 8.47 22.66; H148 2.60 9.12 21.50; H149 2.29 7.43 21.15; H150 4.85 10.12 20.68; H151 6.26 10.34 18.61; H152 5.92 8.70 16.78; H153 5.13 6.40 17.48; H154 3.51 6.27 19.42; C155 4.88 14.35 19.65; C156 5.13 12.87 19.39; C157 3.91 12.22 18.80; C158 3.70 12.21 17.40; C159 2.46 11.73 16.91; C160 1.48 11.18 17.76; C161 1.74 11.08 19.15; C162 2.92 11.67 19.66; H163 5.75 14.84 20.10; H164 4.64 14.87 18.72; H165 4.03 14.48 20.33; H166 5.42 12.37 20.32; H167 5.99 12.76 18.71; H168 4.41 12.67 16.73; H169 2.29 11.69 15.83; H170 0.58 10.77 17.33; H171 1.01 10.66 19.82; H172 3.12 11.62 20.72"}}], "not_searched": ["No attack on the inhibitor was searched, since none of the usual sorts suits it and this precursor.", "The clean face's reaction Mo(PhEt)₂ → Mo(PhEt)* + PhEt wasn't searched here."], "rates": {"celsius": [150, 250, 350], "gas_pressure_Pa": 10, "log10_collisions_with_a_site_per_second": [4.2, 4.1, 4.1], "the_whole_molecule": {"vibrations": "estimated", "entropy_of_adsorption_J_per_mol_K_at_250_C_and_1_bar": -202, "desorption": {"log10_prefactor_per_second_at_250_C": 18.4, "arrhenius_activation_energy_eV_at_250_C": {"r²SCAN+rVV10": 0.84, "rev-vdW-DF2": 0.72, "optB88-vdW": 1.18, "HSE06-D3(BJ)": 0.94}, "log10_rate_constant_per_second": {"r²SCAN+rVV10": [8.4, 10.4, 11.6], "rev-vdW-DF2": [9.9, 11.6, 12.6], "optB88-vdW": [4.4, 7.1, 8.9], "HSE06-D3(BJ)": [7.2, 9.4, 10.8], "spread": [5.5, 4.5, 3.7]}}, "log10_share_of_sites_taken_if_it_did_not_react": {"r²SCAN+rVV10": [-4.3, -6.2, -7.6], "rev-vdW-DF2": [-5.7, -7.4, -8.6], "optB88-vdW": [-0.4, -3.0, -4.8], "HSE06-D3(BJ)": [-3.0, -5.2, -6.7], "spread": [5.3, 4.4, 3.8]}}, "reactions": [{"equation": "O–H* + Mo(PhEt)₂ → O–Mo(PhEt)(PhEt·H)*", "note": "By r²SCAN+rVV10 at 150 °C its product mostly falls back, so its rate rests on the assumed further step, and would be higher if that is quicker.", "vibrations": "estimated", "over_its_transition_state_from_the_bound_molecule": {"log10_prefactor_per_second_at_250_C": 11.2, "arrhenius_activation_energy_eV_at_250_C": {"r²SCAN+rVV10": 1.64, "rev-vdW-DF2": 1.64, "optB88-vdW": 1.57, "HSE06-D3(BJ)": 1.9}, "log10_rate_constant_per_second": {"r²SCAN+rVV10": [-8.3, -4.5, -2.0], "rev-vdW-DF2": [-8.3, -4.6, -2.0], "optB88-vdW": [-7.4, -3.9, -1.5], "HSE06-D3(BJ)": [-11.4, -7.1, -4.1], "spread": [4.0, 3.2, 2.6]}}, "log10_reverse_rate_constant_per_second": {"r²SCAN+rVV10": [7.1, 8.2, 9.0], "rev-vdW-DF2": [7.4, 8.4, 9.2], "optB88-vdW": [6.7, 7.9, 8.7], "HSE06-D3(BJ)": [6.6, 7.8, 8.6], "spread": [0.8, 0.6, 0.6]}, "log10_rate_of_first_reaching_its_product_per_site_per_second": {"r²SCAN+rVV10": [-12.5, -10.8, -9.6], "rev-vdW-DF2": [-14.0, -12.0, -10.6], "optB88-vdW": [-7.9, -6.9, -6.3], "HSE06-D3(BJ)": [-14.4, -12.3, -10.9], "spread": [6.5, 5.4, 4.6]}, "log10_rate_per_site_per_second": {"r²SCAN+rVV10": [-19.6, -19.0, -18.5], "rev-vdW-DF2": [-21.4, -20.4, -19.7], "optB88-vdW": [-14.6, -14.8, -15.0], "HSE06-D3(BJ)": [-21.0, -20.1, -19.5], "spread": [6.8, 5.6, 4.7]}}]}}, "run_times": ["annealing of the layer with the learned potential PET-MAD and D3(BJ), 2 runs (135 to 147 atoms): 353 to 649 s each on 16 vCPUs (AMD EPYC, Intel Xeon).", "search for the precursor's poses on the layer with the learned potential PET-MAD and D3(BJ), 2 runs (172 to 184 atoms): 1,008 to 1,123 s each on 16 vCPUs (AMD EPYC, Intel Xeon).", "search for the precursor's reaction in the layer with the learned potential PET-MAD and D3(BJ), 3 runs (172 to 184 atoms): 3,538 to 3,812 s each on 16 vCPUs (AMD EPYC, Intel Xeon).", "r²SCAN+rVV10 relaxation of a molecule in the DFT code, with the learned potential PET-MAD choosing the steps, 2 runs (37 atoms): 103 to 442 s each on 16 vCPUs (AMD EPYC).", "r²SCAN+rVV10 single point of a molecule in the DFT code, with a search for lower electronic states (37 atoms): 60 s on 16 vCPUs (AMD EPYC).", "r²SCAN+rVV10 relaxation, with the learned potential PET-MAD choosing the steps, 15 runs (135 to 184 atoms): 26 to 263 s each on 16 vCPUs (AMD EPYC, Intel Xeon).", "anneals by molecular dynamics, and relaxations with a learned potential, and not DFT, 6 runs (172 to 184 atoms): 76 to 200 s each on one shared H100.", "r²SCAN+rVV10 single point, with a search for lower electronic states, 8 runs (135 to 184 atoms): 55 to 131 s each on 16 vCPUs (AMD EPYC).", "r²SCAN+rVV10 search for a saddle in the DFT code, with the learned potential PET-MAD choosing the steps, 4 runs (172 to 184 atoms): 121 to 202 s each on 16 vCPUs (AMD EPYC).", "rev-vdW-DF2 single point, with a search for lower electronic states, 2 runs (135 to 147 atoms): 52 to 55 s each on 16 vCPUs (AMD EPYC).", "optB88-vdW single point, with a search for lower electronic states, 2 runs (135 to 147 atoms): 46 to 55 s each on 16 vCPUs (AMD EPYC).", "HSE06-D3(BJ) single point, with a search for lower electronic states, 2 runs (135 to 147 atoms): 12 to 15 s each on one H200.", "rev-vdW-DF2 single point of a molecule in the DFT code, with a search for lower electronic states (37 atoms): 53 s on 16 vCPUs (AMD EPYC).", "optB88-vdW single point of a molecule in the DFT code, with a search for lower electronic states (37 atoms): 33 s on 16 vCPUs (AMD EPYC).", "HSE06-D3(BJ) single point of a molecule in the DFT code, with a search for lower electronic states (37 atoms): 13 s on one H200.", "rev-vdW-DF2 single points on 3 structures in the DFT code, with a search for lower electronic states, 2 runs (172 to 184 atoms): 183 to 287 s each on 16 vCPUs (AMD EPYC, Intel Xeon).", "optB88-vdW single points on 3 structures in the DFT code, with a search for lower electronic states, 2 runs (172 to 184 atoms): 126 to 609 s each on 16 vCPUs (AMD EPYC, Intel Xeon).", "HSE06-D3(BJ) single points on 3 structures in the DFT code, with a search for lower electronic states, 2 runs (172 to 184 atoms): 936 to 1,576 s each on 16 vCPUs (AMD EPYC, Intel Xeon)."]}